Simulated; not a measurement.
{"formula": "BaAg2Te2", "space_group": "P-3m1", "property": "refractive index and optical absorption", "method": {"name": "r²SCAN+rVV10 by independent particles, moved to HSE06's gap, without excitons, local fields, phonons or spin–orbit coupling", "program": "dft", "known_error": "In our tests on 54 crystals with direct gaps over 1.2 eV, it missed the refractive index measured below the gap by 3% on average, while Abbe numbers were about a quarter too high, and absorption near the edge was often only half the measured."}, "notes": ["If p, d or f levels of Te form a band edge, spin–orbit coupling mixes them, which can shrink the spread between polarisations.", "The onsets share the error of HSE06's gap. In our tests on 80 compounds of Cu or Ag, HSE06 missed the measured gap by 0.35 eV on average, and was usually too narrow.", "The remaining notes are on the crystal's structure and ground state.", "r²SCAN+rVV10 puts Cu's and Ag's filled d levels too high, so such a compound's gap is typically 0.6 to 1.1 eV too narrow, and can close.", "With spin–orbit coupling a gap in r²SCAN+rVV10 is usually too narrow, so it needn't be nearer the real one than the gap without."], "caution": "Some of these results are doubtful; see the notes after them.", "values": {"refractive_index_at_long_wavelengths": 2.8, "electronic_permittivity": 7.86, "refractive_index_at_589_nm": 3.29, "refractive_index_at_589_nm_by_polarisation": {"across c": 3.32, "along c": 3.24}, "birefringence_at_long_wavelengths": 0.049, "birefringence_at_589_nm": 0.071, "abbe_number": null, "onset_of_direct_absorption_at_1_per_μm_eV": 1.89, "onset_above_band_gap_eV": 0.08, "onset_of_direct_absorption_at_10_per_μm_eV": 2.6, "direct_absorption_at_589_nm_per_μm": 2.9, "efficiency_of_an_ideal_solar_cell_0.5_μm_thick_by_direct_absorption_percent": 24.0}, "structure": {"cell": {"a": 4.759, "c": 7.841}, "sites": [["Ag", "2d", "1/3", "2/3", 0.3658], ["Ba", "1a", 0, 0, 0], ["Te", "2d", "1/3", "2/3", 0.7364]], "relaxed_in": "r²SCAN+rVV10", "starting_structure": "a calculated one from the Alexandria database"}, "ground_state": {"method": "r²SCAN+rVV10", "program": "dft", "energy_above_hull_meV_per_atom": 36, "magnetic_order": "none"}, "notes_on_the_results": {"notes": ["Every transition is moved up by 0.40 eV, which makes the least direct gap 1.81 eV, as in HSE06. That is also its band gap.", "The transition across r²SCAN+rVV10's least direct gap, at Γ, is allowed: its Kane energy 2|p|²/m is 5.45 eV, as a mean over polarisations (8.2 across c and 0.00 along c). That is summed over the 2 transitions within about 0.03 eV of the lowest. Another strong transition lies only 0.15 eV higher, and isn't counted.", "Some polarisation reaches 1 per μm at 1.85 eV, and at 1.99 eV all of them do, a spread of 0.14 eV. By axis, it is first reached at 1.85 eV across c and 1.99 eV along c.", "Up to 9 eV, the mean ε₂, smoothed by 0.1 eV, has peaks of 11 at 3.2 eV, 11 at 4.4 eV and 8.5 at 5.5 eV.", "Light of 589 nm lies above the direct gap, so the index there is the real part of a complex one, which we haven't tested and which can change fast with the wavelength. The mean index rises by 0.2748 from 656 to 486 nm, for an Abbe number of 8.3, which doesn't count, since the crystal absorbs at or near those wavelengths.", "Sunlight (AM1.5G) offers 19.5 mA/cm² above the band gap of 1.81 eV, of which a film 500 nm thick on a mirror, with no reflection at its front, absorbs 17.4. With only the radiative loss of a perfect absorber with that gap, a film's efficiency would be 24.0%.", "Spin–orbit coupling, which is left out, narrows the least direct gap by 0.25 eV, and may move the onsets by as much. The absorption at 589 nm could then be much stronger.", "The remaining notes are on the crystal's structure and ground state.", "The crystal lies 36 meV per atom above another structure of this formula, one from the Materials Project in space group Pnma."]}, "run_times": {"this_property": ["HSE06 single point (5 atoms, 144 k-points): 12 s on 16 vCPUs (AMD EPYC).", "r²SCAN+rVV10 single point with independent-particle optics (5 atoms, 144 k-points, 73 bands, k·p interpolation between the k-points): 27 s on 4 vCPUs (AMD EPYC).", "r²SCAN+rVV10 single point with independent-particle optics (5 atoms, 144 k-points, 1 k-point for the optics, 14 empty bands): 12 s on 4 vCPUs (AMD EPYC).", "Together these used 5.8 vCPU-minutes."]}}